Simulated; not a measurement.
{"formula": "Ba2ZnGe3", "space_group": "Fmmm", "property": "relaxed structure and formation energy", "method": {"name": "r²SCAN", "program": "dft", "known_error": "On alloys and other crystals with few anions or none in our tests, it missed measured formation enthalpies by 0.05 eV per atom and volumes by 1.5% on average. Its competing phases and elements may have used any of our builds. Put on one zero, their energies agreed within 0.13 meV per atom in nine of ten, but about one magnetic run in fifty ended in another state."}, "notes": ["A learned potential took the relaxation's first steps, and DFT finished it. No distortion of lower symmetry was looked for, except any that an order of spins or orbitals brings, so the crystal may be unstable against one.", "The hull is built from a list of measured and predicted phases of these elements, in the same method. Most of those were relaxed by a learned potential and then loosely by DFT, which in a few left the potential's cell as it was.", "The states at the Fermi level are averaged over about 0.1 eV.", "A label such as Ba1 counts that element's sites, in the structure's order.", "The formation energy is relative to bcc Ba, hcp Zn and diamond Ge.", "Our list of phases has no other structure of this formula, so none was compared."], "structure": {"cell": {"a": 8.655, "b": 10.136, "c": 15}, "sites": [["Ba", "8f", 0.25, 0.25, 0.25], ["Ba", "8h", 0, 0.2388, 0], ["Zn", "8i", 0, 0, 0.3343], ["Ge", "8i", 0, 0, 0.1691], ["Ge", "16n", 0.2443, 0, 0.4158]], "relaxed_in": "r²SCAN", "before_relaxation": {"source": "a calculated one from the Alexandria database", "space_group": "Fmmm", "cell": {"a": 8.779, "b": 10.115, "c": 15.206}, "sites": [["Ba", "8f", 0.25, 0.25, 0.25], ["Ba", "8h", 0, 0.2388, 0], ["Zn", "8i", 0, 0, 0.3342], ["Ge", "8i", 0, 0, 0.1688], ["Ge", "16n", 0.2446, 0, 0.416]]}}, "values": {"formation_energy_eV_per_atom": -0.604, "energy_above_hull_meV_per_atom": 19, "cohesive_energy_eV_per_atom": 3.47, "band_gap_eV": 0.0, "states_at_fermi_level_per_eV_per_atom": 0.47, "unenhanced_sommerfeld_coefficient_mJ_per_K2_per_mol_of_atoms": 1.1, "density_g_per_cm3": 5.63, "volume_Å3_per_atom": 27.41, "magnetic_order": "none", "dimensions_of_bonding": 3, "is_polar": false, "nearest_neighbours_Å": {"Zn–Ge": 2.44, "Ba–Ge": 3.51}, "neighbours": {"Ba1": "8 Ge at 3.55 Å, 4 Zn at 3.56 Å and 6 Ba at 4.33 Å", "Ba2": "10 Ge (6 at 3.51 and 4 at 3.62 Å), 2 Zn at 3.63 Å and 6 Ba at 4.33 Å", "Zn": "3 Ge (2 at 2.44 and 1 at 2.48 Å) and 6 Ba (4 at 3.56 and 2 at 3.63 Å)", "Ge1": "1 Zn at 2.48 Å, 2 Ge at 2.55 Å and 6 Ba (2 at 3.51 and 4 at 3.55 Å)", "Ge2": "1 Zn at 2.44 Å, 2 Ge at 2.53 and 2.55 Å and 6 Ba (2 at 3.51, 2 at 3.55 and 2 at 3.62 Å)"}, "lowest_mixture_of_other_formulas": [{"formula": "Ba3Zn2Ge4", "space_group": "C2/m", "share_of_atoms": 0.75, "formation_energy_eV_per_atom": -0.62, "structure_is_from": "Alexandria"}, {"formula": "BaGe2", "space_group": "Pnma", "share_of_atoms": 0.25, "formation_energy_eV_per_atom": -0.631, "structure_is_from": "the Materials Project"}], "energy_above_that_mixture_meV_per_atom": 19}, "notes_on_the_results": {"notes": ["The relaxed crystal is itself among the listed phases, one from Alexandria.", "No moments survive from a start with parallel spins."]}, "run_times": {"relaxation_and_ground_state": ["The learned potential PET-MAD, first guess at the structure, which DFT may not use (12 atoms): 15 s on 4 vCPUs (AMD EPYC).", "r²SCAN single point, 3 runs (12 atoms): from 11 s (96 k-points, light settings) to 21 s (96 k-points, spin-polarised, light settings) on 4 vCPUs, summing to 51 s.", "r²SCAN single point (12 atoms, 288 k-points): 8 s on 16 vCPUs (AMD EPYC).", "r²SCAN relaxation (12 atoms, 128 k-points, 5 steps): 13 s on 16 vCPUs (AMD EPYC).", "r²SCAN single point with band energies (12 atoms, 144 k-points, bands at 137 k-points): 19 s on 16 vCPUs (AMD EPYC).", "Together these used 15 vCPU-minutes."]}}